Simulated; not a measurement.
{"material": "amorphous Al₆₂Y₂₁Hf₁₇ oxide", "family": "amorphous high-κ oxides", "design": {"base": "Al", "second": "Hf", "second_percent": 17, "third": "Y", "third_percent": 21, "fourth": null, "fourth_percent": 0, "nitrogen": 0}, "nominal_atomic_percent": {"Al": 23.98, "Hf": 6.58, "O": 61.32, "Y": 8.12}, "method": "One cell of this glass, which learned potentials quenched from the melt and DFT then relaxed. One cell's values scatter about the glass's. Springs kept the hot anions from pairing. So fast a quench leaves more disorder than a real glass has, and the composition may really crystallise or unmix. VASP then calculated the cells in r²SCAN+rVV10 at one k-point, without spin. A cell counts as relaxed if no force is over 0.15 eV/Å. A learned potential proposes how the ions follow a strain or a field, and directions in which it slides are pinned. That can leave one cell's modulus a fifth too high. The moduli are Voigt's averages, an upper bound. Neighbours are counted within 1.32 times the cation's usual distance to its three nearest anions, and their means are over the cations. The mean bond length averages each kind of bond's median. The formation energy is from the elements' crystals and molecules, whose runs had their own cutoff and k-meshes, with no correction. The electrons' responses are plain r²SCAN's. The spectrum is of independent electrons on a finer mesh, with the empty bands raised by HSE06's shift. Tauc's line is fitted where α is 30,000 to 200,000 per cm, and no gap is given where it ends well below the cells' lowest transitions. The index is at 633 nm, from ε∞ in a finite field, with that spectrum's dispersion.", "check_against_measurements": {"summary": "Against measurements on dense films and bulk glasses of oxides and oxynitrides, this method's mean error, and its root-mean-square error in a change, were: density 1% low and 5% (45 cases); Young's modulus 18% low and 21% (29 cases); index 1% high and 3% (34 cases); dielectric constant κ 3% low and 37% (76 cases); Tauc gap 13% low and 23% (31 cases, and 1 with no value). Over amorphous materials of all sorts, they were 1% high and 2% for 50 bond lengths, and 1% high and 13% for 53 coordination numbers. No formation energy or thermal conductivity was compared.", "properties": {"density": {"bar": "met", "least_change_taken_as_resolved": "12%"}, "Young's modulus": {"bar": "missed, with an error in a change of 21% (23% among films), against a bar of 11% and 64% for predicting no change", "least_change_taken_as_resolved": "26%"}, "refractive index": {"bar": "missed, with an error in a change of 4.1% among films, against a bar of 3.5% and 19% for predicting no change", "least_change_taken_as_resolved": "7%"}, "dielectric constant κ": {"bar": "missed, with an error in a change of 37% (45% among films), against a bar of 15% and 90% for predicting no change", "least_change_taken_as_resolved": "57%"}, "Tauc gap": {"bar": "missed, with an error in a change of 23%, against a bar of 9% and 39% for predicting no change", "least_change_taken_as_resolved": "26%"}, "mean bond length": {"bar": "missed, with an error in a change of 2.7% among films, against a bar of 2% and 22% for predicting no change", "least_change_taken_as_resolved": "4%"}, "mean coordination number": {"bar": "missed, with an error in a change of 13% (15% among films), against a bar of 10% and 69% for predicting no change", "least_change_taken_as_resolved": "17%"}}}, "atoms_in_the_cell": {"Al": 24, "Hf": 7, "O": 62, "Y": 8}, "density_g_per_cm3": 5.036, "youngs_modulus_gpa": 150.863, "mean_coordination": 5.282, "mean_bond_length_angstrom": 2.009, "formation_energy_ev_per_atom": -3.469, "bulk_modulus_gpa": 126.68, "shear_modulus_gpa": 57.957, "failures": [], "structure_from_the_learned_potential": {"cubic_cell_side_angstrom": 10.606, "positions_angstrom": {"Al": [[10.535, 5.313, 2.927], [0.093, 8.233, 9.092], [3.751, 7.428, 9.945], [4.028, 1.248, 7.119], [3.525, 3.442, 1.659], [2.836, 10.184, 9.353], [7.665, 5.013, 3.414], [9.563, 9.098, 4.433], [6.637, 7.564, 8.548], [9.562, 1.605, 4.456], [9.963, 2.631, 1.339], [7.604, 2.794, 7.777], [9.319, 7.55, 6.636], [1.526, 7.312, 4.68], [6.363, 6.543, 0.83], [1.959, 2.461, 9.238], [10.566, 4.623, 5.441], [9.05, 6.928, 0.827], [9.443, 5.572, 8.402], [7.094, 9.611, 10.369], [4.495, 9.742, 1.374], [3.909, 6.327, 3.2], [2.06, 0.934, 1.352], [7.887, 4.14, 10.122]], "Hf": [[5.574, 5.356, 6.132], [6.161, 2.508, 4.937], [9.476, 10.029, 1.769], [4.821, 3.708, 9.572], [3.93, 8.179, 6.52], [4.023, 10.412, 4.178], [2.248, 5.538, 7.69]], "O": [[3.539, 9.078, 0.014], [3.422, 4.661, 2.898], [3.583, 10.2, 7.735], [4.528, 6.791, 4.865], [2.514, 7.415, 3.185], [4.243, 4.998, 8.006], [1.323, 4.108, 8.789], [8.414, 0.118, 0.177], [5.487, 7.288, 9.938], [3.124, 1.263, 5.548], [8.349, 3.025, 0.784], [6.901, 3.814, 6.493], [8.47, 1.259, 7.823], [1.65, 4.335, 6.258], [0.466, 6.531, 8.767], [2.717, 1.048, 10.317], [2.624, 9.228, 5.226], [7.542, 7.998, 0.497], [8.231, 6.903, 8.112], [5.843, 10.51, 0.615], [3.681, 2.404, 8.403], [0.288, 3.954, 1.936], [4.568, 3.841, 5.269], [10.158, 0.062, 5.104], [10.592, 6.524, 1.697], [8.734, 3.944, 8.522], [6.865, 9.325, 8.648], [0.023, 8.871, 2.994], [9.862, 8.988, 7.717], [2.452, 2.259, 2.417], [3.211, 7.513, 8.318], [6.916, 3.442, 3.274], [0.053, 8.032, 5.414], [6.386, 5.041, 10.43], [1.156, 1.322, 8.025], [8.185, 9.444, 3.211], [2.515, 6.649, 0.273], [3.027, 10.316, 2.245], [9.503, 1.39, 2.596], [8.191, 8.497, 5.586], [5.105, 9.217, 2.902], [10.048, 8.363, 0.145], [0.67, 10.532, 1.051], [5.039, 2.899, 0.949], [9.826, 5.739, 6.626], [7.831, 6.088, 1.992], [0.996, 5.615, 4.254], [2.351, 6.897, 6.174], [5.729, 1.345, 6.665], [2.939, 3.816, 0.029], [5.69, 7.198, 7.117], [7.903, 1.466, 5.047], [6.877, 5.902, 4.692], [5.331, 9.456, 5.481], [0.354, 2.307, 10.509], [5.238, 6.724, 2.143], [0.07, 2.876, 4.902], [1.269, 9.503, 9.065], [9.165, 5.539, 10.276], [5.26, 1.315, 3.574], [9.271, 4.885, 4.033], [6.572, 2.834, 9.217]], "Y": [[1.524, 8.32, 1.493], [10.046, 0.717, 9.234], [1.136, 10.25, 6.575], [6.685, 1.818, 1.684], [7.345, 10.388, 6.663], [6.502, 8.002, 3.999], [1.013, 5.063, 0.107], [2.474, 3.27, 4.559]]}}, "structure_relaxed_by_dft": {"cubic_cell_side_angstrom": 10.589, "positions_angstrom": {"Al": [[10.52, 5.329, 2.936], [0.077, 8.231, 9.083], [3.76, 7.4, 9.932], [4.018, 1.239, 7.096], [3.534, 3.42, 1.659], [2.839, 10.152, 9.333], [7.653, 5.007, 3.413], [9.544, 9.082, 4.424], [6.629, 7.553, 8.522], [9.541, 1.603, 4.44], [9.95, 2.627, 1.358], [7.607, 2.788, 7.755], [9.308, 7.543, 6.634], [1.537, 7.35, 4.672], [6.358, 6.538, 0.831], [1.977, 2.459, 9.227], [10.561, 4.627, 5.439], [9.032, 6.915, 0.829], [9.437, 5.562, 8.396], [7.071, 9.608, 10.347], [4.477, 9.734, 1.363], [3.9, 6.31, 3.193], [2.039, 0.941, 1.333], [7.869, 4.126, 10.101]], "Hf": [[5.553, 5.34, 6.125], [6.145, 2.5, 4.924], [9.45, 9.989, 1.752], [4.82, 3.695, 9.559], [3.922, 8.165, 6.508], [3.993, 10.384, 4.152], [2.232, 5.547, 7.69]], "O": [[3.538, 9.05, 0.01], [3.418, 4.646, 2.888], [3.574, 10.172, 7.709], [4.5, 6.764, 4.863], [2.519, 7.41, 3.167], [4.242, 4.996, 7.998], [1.319, 4.102, 8.778], [8.382, 0.136, 0.177], [5.496, 7.281, 9.917], [3.096, 1.235, 5.538], [8.346, 3.017, 0.778], [6.891, 3.808, 6.482], [8.466, 1.252, 7.803], [1.658, 4.334, 6.25], [0.464, 6.533, 8.761], [2.727, 1.033, 10.295], [2.593, 9.186, 5.185], [7.53, 8.008, 0.516], [8.222, 6.895, 8.101], [5.817, 10.507, 0.602], [3.689, 2.396, 8.38], [0.281, 3.953, 1.962], [4.554, 3.82, 5.263], [10.14, 0.066, 5.086], [10.58, 6.522, 1.688], [8.731, 3.935, 8.506], [6.851, 9.311, 8.628], [0.028, 8.85, 2.993], [9.828, 8.994, 7.714], [2.452, 2.244, 2.415], [3.216, 7.506, 8.309], [6.922, 3.43, 3.273], [0.055, 8.038, 5.422], [6.374, 5.035, 10.412], [1.165, 1.314, 8.024], [8.167, 9.426, 3.21], [2.526, 6.61, 0.267], [3.006, 10.297, 2.229], [9.481, 1.378, 2.595], [8.177, 8.473, 5.575], [5.095, 9.205, 2.884], [10.01, 8.364, 0.147], [0.652, 10.519, 1.042], [5.048, 2.888, 0.948], [9.822, 5.74, 6.625], [7.822, 6.078, 1.988], [0.998, 5.641, 4.258], [2.336, 6.896, 6.174], [5.716, 1.332, 6.641], [2.939, 3.78, 0.024], [5.685, 7.191, 7.093], [7.886, 1.455, 5.035], [6.85, 5.891, 4.678], [5.308, 9.441, 5.46], [0.384, 2.302, 10.524], [5.228, 6.711, 2.138], [0.06, 2.881, 4.895], [1.271, 9.475, 9.073], [9.142, 5.531, 10.259], [5.231, 1.316, 3.562], [9.256, 4.908, 4.044], [6.574, 2.829, 9.195]], "Y": [[1.527, 8.304, 1.476], [10.038, 0.718, 9.228], [1.133, 10.244, 6.551], [6.694, 1.797, 1.688], [7.339, 10.366, 6.642], [6.483, 7.992, 3.999], [1.011, 5.029, 0.122], [2.466, 3.264, 4.552]]}}, "run_times": ["melt and quench on the learned potential PET-MAD-S 1.6 (with VASP's single points, to correct its pressure), 6 runs (98 to 101 atoms): 6,777 to 7,028 s each on 4 vCPUs (AMD EPYC).", "r²SCAN+rVV10 relaxation in VASP, 6 runs (98 to 101 atoms): 225 to 1,073 s each on 16 vCPUs (AMD EPYC, Intel Xeon).", "r²SCAN response to a field in VASP, 4 runs (98 to 101 atoms): 747 to 1,093 s each on 16 vCPUs (AMD EPYC, Intel Xeon).", "r²SCAN+rVV10 force constants in VASP, 4 runs (98 to 101 atoms): 444 to 635 s each on 16 vCPUs (AMD EPYC, Intel Xeon).", "r²SCAN+rVV10 elastic constants in VASP, 6 runs (98 to 101 atoms): 593 to 888 s each on 16 vCPUs (AMD EPYC, Intel Xeon).", "HSE06 levels in VASP, 4 runs (98 to 101 atoms): 177 to 400 s each on 16 vCPUs (AMD EPYC).", "r²SCAN optical spectrum in VASP, 4 runs (98 to 101 atoms): 444 to 1,211 s each on 16 vCPUs (AMD EPYC, Intel Xeon)."]}